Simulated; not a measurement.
{"formula": "NbAu3", "space_group": "P4/mmm", "property": "orbital make-up of the electronic states", "method": {"name": "r²SCAN, with Löwdin's projections of the states", "program": "our DFT code", "known_error": "In our tests on 61 crystals, our DFT code and VASP agreed within 0.05 eV on a centre and 1 point on a share nine times in ten, but another choice of orbitals often changes a share by 10 to 60% of itself, and typically moves a centre by 0.1 eV, or by 0.3 for an early metal's d and 0.7 for a metal's p."}, "notes": ["Our DFT code projects the states on free atoms' orbitals, made orthogonal by Löwdin's method, and our own script averages over energy, so counts and shares are approximate.", "A shell's centre is the mean energy of the middle 80% of its filled states, over all its element's atoms, and its marks are the means around their 10% and 90% points. Its count includes its share of the bonds, so a formally empty shell has one too.", "Energies are from the Fermi level, and states are counted down to −12 eV, or −17 for Nb 4d. A shell may have gaps between its marks, so its centre is a mean and needn't be a level. Weight in a distant band can pull a mark far out, and the centre too.", "Densities of states are of both spins, and are converged to about 5%, except beside narrow peaks and in dips. Those at the Fermi level are averaged over about 0.1 eV, so beside a steep edge they take in its tail.", "The rest of the states lies in shells that aren't named, such as most elements' outer s, or in no orbital, as between the atoms. Most metals' empty p shells aren't projected on, so their neighbours' counts and shares take in part of that weight.", "These states are calculated without spin–orbit coupling, which would split Au 5d."], "structure": {"cell": {"a": 2.913, "c": 8.245}, "sites": [["Nb", "1a", 0, 0, 0], ["Au", "1b", 0, 0, 0.5], ["Au", "2h", 0.5, 0.5, 0.2438]], "relaxed_in": "r²SCAN", "starting_structure": "a calculated one from the Alexandria database"}, "values": {"filled_shells": {"Nb 4d": {"electrons_per_atom": 4.3, "centre_eV": -2.47, "lower_mark_eV": -6.1, "upper_mark_eV": -0.4}, "Au 5d": {"electrons_per_atom": 9.7, "centre_eV": -4.72, "lower_mark_eV": -6.5, "upper_mark_eV": -2.6}}, "states_at_the_fermi_level_per_eV_per_atom": 0.53, "mean_states_per_eV_per_atom_in_ranges_from_the_fermi_level": {"−1.5 to 0 eV": 0.54, "−0.3 to 0 eV": 0.52, "0 to 0.3 eV": 0.6, "0 to 1.5 eV": 0.51}, "shares_at_the_fermi_level_percent": {"Nb 4d": 56, "Au 5d": 17, "the rest": 26}, "states_at_the_fermi_level_per_eV_per_atom_of_its_element": {"Nb 4d": 1.2, "Au 5d": 0.12}}, "ground_state": {"method": "r²SCAN", "program": "our DFT code", "energy_above_hull_meV_per_atom": 3, "magnetic_order": "none"}, "notes_on_the_results": {"notes": ["Within 1.5 eV of the Fermi level the density of states, per eV and atom and averaged over about 0.1 eV, is highest (0.82) at the lower end of that range. Within 1.5 eV of the Fermi level it is lowest (0.42) at +1.05 eV."]}, "run_times": {"this_property": ["Our DFT code, r²SCAN single point with density of states (4 atoms, 720 k-points, 3,872-point k-mesh for the density of states): 25 s on 4 vCPUs (AMD EPYC)."]}}